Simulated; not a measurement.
{"formula": "Rb3NpO4(OH)2·H2O", "space_group": "P2_1/c", "property": "spin–orbit splittings at the band edges", "method": {"name": "r²SCAN with spin–orbit coupling", "program": "dft", "known_error": "In our tests on 11 semiconductors with no atom heavier than tellurium, r²SCAN's split-off energies were typically 5% under the measured ones (in Carrier and Wei, arXiv:cond-mat/0403409), while its gaps are usually too narrow, and its spin splittings have had only one test against measurement (Sakano et al., arXiv:1205.3005)."}, "notes": ["The bands, and so the gap, were made self-consistent with spin–orbit coupling, with no atom moved.", "The crystal has an inversion, which with time reversal keeps every level twofold, so no band's spins are split.", "Coordinates of k are in the reciprocal axes of the conventional cell.", "The remaining notes are on the crystal's structure and ground state.", "Where empty 5f levels set the gap, that in r²SCAN can be far narrower than a hybrid functional's, and we haven't tested it against measurement.", "With spin–orbit coupling a gap in r²SCAN is usually too narrow, so it needn't be nearer the real one than the gap without."], "caution": "The crystal's structure or ground state is in some doubt; see the notes after the results.", "structure": {"cell": {"a": 6.446, "b": 11.266, "c": 13.562, "beta": 116.89}, "sites": [["Rb", "4e", 0.0098, 0.2196, 0.2432], ["Rb", "4e", 0.2602, 0.6222, 0.0534], ["Rb", "4e", 0.4607, 0.54, 0.6324], ["Np", "4e", 0.3719, 0.2058, 0.592], ["O", "4e", 0.0482, 0.1652, 0.0098], ["O", "4e", 0.0591, 0.0197, 0.8615], ["O", "4e", 0.1991, 0.1096, 0.6418], ["O", "4e", 0.2593, 0.1162, 0.4588], ["O", "4e", 0.3131, 0.5739, 0.8244], ["O", "4e", 0.4578, 0.6967, 0.4581], ["O", "4e", 0.4904, 0.2089, 0.227], ["H", "4e", 0.0132, 0.1111, 0.0559], ["H", "4e", 0.0816, 0.5409, 0.7084], ["H", "4e", 0.0594, 0.0776, 0.9181], ["H", "4e", 0.2967, 0.513, 0.871]], "relaxed_in": "r²SCAN", "starting_structure": "a calculated one from the Materials Project"}, "values": {"r²SCAN_gap_without_the_coupling_eV": 1.76, "r²SCAN_gap_with_the_coupling_eV": 1.46, "valence_top_at": "zone-boundary point k = (0.5, 0, 0)", "conduction_bottom_at": "near k = (0.33, 0.5, −0.58)", "valence_spin_splitting_meV": 0, "valence_spin_splitting_coefficient_α_eV_Å": 0, "conduction_spin_splitting_meV": 0, "conduction_spin_splitting_coefficient_α_eV_Å": 0}, "ground_state": {"method": "r²SCAN", "program": "dft", "energy_above_hull_meV_per_atom": 0, "magnetic_order": "none"}, "notes_on_the_results": {"notes": ["Without the coupling, neither edge is a threefold level that lies clear of the other bands, so no split-off energy is given.", "The remaining notes are on the crystal's structure and ground state.", "The ground state's band edges weren't searched for again with spin–orbit coupling, so its gap with that may be too wide."]}, "run_times": {"this_property": ["r²SCAN+SOC single point with band energies (60 atoms, 12 k-points, with a search for the band edges over many further k-points): 87 min on 16 vCPUs (Intel Xeon)."]}}